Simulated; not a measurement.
{"formula": "Tl2MgCoF6", "space_group": "Fm-3m", "property": "effective masses", "method": {"name": "r²SCAN+U without spin–orbit coupling or phonons, as the bare bands' conductivity masses, averaged over each edge's carriers at 300 K", "program": "The DFT code and BoltzTraP2 26.3.1"}, "notes": ["The distance to the next band is the least at one k-point, among the states within 0.1 eV of the edge.", "The masses are averaged over magnetic domains.", "The moments are held in their order, which a real crystal may have lost at 300 K. Another order, even of nearly the same energy, can halve or double a heavy mass.", "Values are capped at 50 mₑ. A heavier mass is only rough, and the interpolation's noise can make it far too light.", "These masses can depend strongly on the U, and with the same U two codes differed by a quarter in one of our tests. Real carriers in such a crystal may hop as small polarons, which are left out.", "The remaining notes are on the crystal's structure and ground state.", "In our tests on five chlorides and bromides, the gap in r²SCAN with a U was up to 1.5 eV too narrow. We have tested no fluoride, whose gap may be several eV too narrow.", "r²SCAN+U can choose the wrong magnetic order, or give one to a crystal that really has none.", "With a U, an order of the d orbitals can distort a crystal far more than it really does."], "caution": "Some of these results are doubtful; see the notes after them.", "structure": {"cell": {"a": 8.216}, "sites": [["Tl", "8c", 0.25, 0.25, 0.25], ["Mg", "4a", 0, 0, 0], ["Co", "4b", 0.5, 0.5, 0.5], ["F", "24e", 0.2467, 0, 0]], "relaxed_in": "r²SCAN+U (U = 2.3 eV on Co)", "starting_structure": "a calculated one from the Alexandria database"}, "values": {"electron_mass_mₑ": "over 50", "electron_density_of_states_mass_mₑ": 23, "effective_density_of_conduction_states_at_300_K_per_cm3": 2.8e+21, "distance_to_the_next_conduction_band_of_its_spin_eV": 0.34, "hole_mass_mₑ": 7.6, "hole_density_of_states_mass_mₑ": 9.4, "effective_density_of_valence_states_at_300_K_per_cm3": 7.3e+20, "distance_to_the_next_valence_band_of_its_spin_eV": 0.0}, "ground_state": {"method": "r²SCAN+U", "program": "dft", "energy_above_hull_meV_per_atom": 1, "magnetic_order": "antiferromagnetic"}, "notes_on_the_results": {"notes": ["Electrons: 210 mₑ in all directions. Their density-of-states mass, with all bands and valleys, is 23.3 mₑ. At the edge's own wavevector, the next band of its spin lies 1.16 eV higher. Among the states within 0.1 eV of the edge, that vertical distance falls to about 0.34 eV.", "HSE06 puts a band edge in another valley, so the masses may differ from these.", "The magnetic cell is twice as large as the crystal's primitive cell. That folds the bands, so the next band can be the same one, brought from another wavevector.", "The remaining notes are on the crystal's structure and ground state.", "The crystal's relaxation began in space group I4/mmm with 10 atoms in the primitive cell, and ended within 0.03 Å of the higher symmetry of space group Fm-3m."], "on_the_method": {"known_error": "We have no test on magnets or on bands as narrow as its electrons' and holes', whose masses depend strongly on the functional and the U, and whose real carriers often hop as small polarons."}}, "run_times": {"this_property": ["r²SCAN+U single point with band energies, 5 runs (20 atoms, 216 k-points, spin-polarised): from 31 s (bands at 63 k-points) to 74 s (bands at 320 k-points) on 16 vCPUs, summing to 4.2 min.", "BoltzTraP2, band interpolation and Boltzmann transport (20 atoms, 16 bands, 504 irreducible k-points): 9 s on 4 vCPUs (Intel Xeon).", "Together these used 67 vCPU-minutes."]}}